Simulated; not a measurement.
{"material": "amorphous Si₉₅Zn₅ oxide", "family": "silicate glasses and oxynitrides", "design": {"base": "Si", "second": "Zn", "second_percent": 5, "third": null, "third_percent": 0, "fourth": null, "fourth_percent": 0, "nitrogen": 0}, "nominal_atomic_percent": {"O": 66.1, "Si": 32.2, "Zn": 1.69}, "method": "One cell of this glass, which learned potentials quenched from the melt and DFT then relaxed. One cell's values scatter about the glass's. Springs kept the hot anions from pairing. So fast a quench leaves more disorder than a real glass has, and the composition may really crystallise or unmix. VASP then calculated the cells in r²SCAN+rVV10 at one k-point, without spin. A cell counts as relaxed if no force is over 0.15 eV/Å. A learned potential proposes how the ions follow a strain or a field, and directions in which it slides are pinned. That can leave one cell's modulus a fifth too high. The moduli are Voigt's averages, an upper bound. Neighbours are counted within 1.32 times the cation's usual distance to its three nearest anions, and their means are over the cations. The mean bond length averages each kind of bond's median. The formation energy is from the elements' crystals and molecules, whose runs had their own cutoff and k-meshes, with no correction. The electrons' responses are plain r²SCAN's. The spectrum is of independent electrons on a finer mesh, with the empty bands raised by HSE06's shift. Tauc's line is fitted where α is 30,000 to 200,000 per cm, and no gap is given where it ends well below the cells' lowest transitions. The index is at 633 nm, from ε∞ in a finite field, with that spectrum's dispersion.", "check_against_measurements": {"summary": "Against measurements on dense films and bulk glasses of oxides and oxynitrides, this method's mean error, and its root-mean-square error in a change, were: density 1% low and 5% (45 cases); Young's modulus 18% low and 21% (29 cases); index 1% high and 3% (34 cases); dielectric constant κ 3% low and 37% (76 cases); Tauc gap 13% low and 23% (31 cases, and 1 with no value). Over amorphous materials of all sorts, they were 1% high and 2% for 50 bond lengths, and 1% high and 13% for 53 coordination numbers. No formation energy or thermal conductivity was compared.", "properties": {"density": {"bar": "met", "least_change_taken_as_resolved": "12%"}, "Young's modulus": {"bar": "missed, with an error in a change of 21% (23% among films), against a bar of 11% and 64% for predicting no change", "least_change_taken_as_resolved": "26%"}, "refractive index": {"bar": "missed, with an error in a change of 4.1% among films, against a bar of 3.5% and 19% for predicting no change", "least_change_taken_as_resolved": "7%"}, "dielectric constant κ": {"bar": "missed, with an error in a change of 37% (45% among films), against a bar of 15% and 90% for predicting no change", "least_change_taken_as_resolved": "57%"}, "Tauc gap": {"bar": "missed, with an error in a change of 23%, against a bar of 9% and 39% for predicting no change", "least_change_taken_as_resolved": "26%"}, "mean bond length": {"bar": "missed, with an error in a change of 2.7% among films, against a bar of 2% and 22% for predicting no change", "least_change_taken_as_resolved": "4%"}, "mean coordination number": {"bar": "missed, with an error in a change of 13% (15% among films), against a bar of 10% and 69% for predicting no change", "least_change_taken_as_resolved": "17%"}}}, "atoms_in_the_cell": {"O": 66, "Si": 32, "Zn": 2}, "density_g_per_cm3": 2.292, "youngs_modulus_gpa": 55.29, "mean_coordination": 3.941, "mean_bond_length_angstrom": 1.63, "formation_energy_ev_per_atom": -2.872, "bulk_modulus_gpa": 31.693, "shear_modulus_gpa": 22.861, "failures": [], "structure_from_the_learned_potential": {"cubic_cell_side_angstrom": 11.484, "positions_angstrom": {"O": [[1.337, 9.63, 2.978], [7.991, 1.06, 6.108], [0.379, 9.314, 9.937], [7.958, 4.303, 8.969], [8.19, 8.164, 4.242], [3.753, 3.316, 3.478], [0.578, 3.615, 6.986], [11.302, 0.402, 10.488], [2.854, 10.995, 1.489], [7.458, 8.684, 9.038], [5.55, 4.521, 1.827], [0.425, 4.576, 9.324], [4.747, 0.175, 11.367], [3.815, 5.888, 3.131], [3.854, 8.673, 2.369], [10.587, 8.419, 5.429], [0.848, 0.097, 5.32], [5.745, 2.448, 5.507], [7.893, 11.18, 8.467], [5.34, 3.984, 9.477], [10.185, 9.705, 3.263], [4.942, 0.019, 6.08], [8.022, 9.878, 6.167], [10.459, 3.853, 2.517], [5.817, 4.791, 4.43], [10.257, 7.027, 3.052], [4.967, 8.451, 8.135], [7.081, 10.676, 10.826], [6.075, 10.004, 1.751], [6.356, 6.328, 8.761], [2.862, 3.984, 8.412], [10.004, 0.08, 6.888], [3.143, 1.984, 5.637], [3.498, 9.323, 6.107], [5.989, 7.157, 1.627], [7.589, 4.254, 6.327], [1.985, 6.986, 1.65], [4.124, 6.092, 0.181], [10.592, 5.431, 11.483], [1.111, 2.651, 4.102], [1.778, 5.043, 11.427], [2.28, 1.26, 11.181], [6.696, 5.405, 11.169], [2.259, 7.601, 10.641], [10.344, 1.835, 4.888], [0.027, 0.468, 2.838], [1.357, 4.9, 3.033], [9.487, 2.755, 7.348], [5.012, 8.969, 11.404], [1.958, 7.006, 4.467], [3.354, 6.821, 6.755], [2.568, 4.61, 5.43], [2.335, 8.729, 8.314], [3.656, 10.686, 3.945], [5.825, 9.318, 4.838], [4.561, 2.025, 7.824], [0.233, 2.921, 11.305], [9.461, 9.975, 10.279], [5.028, 4.457, 6.956], [11.199, 10.125, 0.88], [0.832, 6.173, 6.706], [1.16, 2.041, 8.985], [2.724, 10.265, 10.415], [9.853, 5.264, 7.282], [6.91, 7.627, 6.58], [10.989, 4.702, 4.962]], "Si": [[6.087, 4.005, 5.812], [8.683, 4.166, 7.522], [0.225, 1.135, 4.304], [4.755, 4.589, 3.228], [7.993, 10.084, 9.653], [9.549, 1.576, 6.26], [1.294, 3.547, 8.433], [6.617, 4.991, 9.603], [0.066, 4.094, 3.59], [9.84, 8.231, 3.994], [4.61, 1.575, 6.259], [7.23, 8.703, 5.401], [4.413, 3.61, 8.208], [4.512, 10.198, 5.22], [2.2, 6.166, 5.848], [1.946, 8.965, 9.859], [11.424, 10.341, 2.456], [5.758, 10.429, 0.171], [6.45, 7.788, 8.134], [2.905, 9.964, 2.711], [11.253, 4.967, 6.528], [2.67, 3.176, 4.675], [10.945, 10.338, 10.781], [2.244, 6.26, 3.057], [3.14, 11.424, 11.454], [0.29, 4.531, 10.958], [2.534, 6.427, 0.209], [5.586, 5.788, 0.804], [5.24, 8.584, 1.524], [3.556, 8.316, 7.36], [8.369, 11.191, 6.946], [0.841, 1.646, 10.53]], "Zn": [[11.375, 10.034, 5.651], [10.212, 5.685, 1.784]]}}, "structure_relaxed_by_dft": {"cubic_cell_side_angstrom": 11.475, "positions_angstrom": {"O": [[1.334, 9.613, 2.993], [7.988, 1.067, 6.111], [0.367, 9.289, 9.926], [7.952, 4.299, 8.964], [8.199, 8.148, 4.239], [3.75, 3.315, 3.472], [0.578, 3.617, 6.975], [11.284, 0.389, 10.478], [2.837, 10.972, 1.485], [7.454, 8.668, 9.024], [5.552, 4.521, 1.824], [0.426, 4.575, 9.315], [4.729, 0.176, 11.35], [3.808, 5.887, 3.117], [3.846, 8.656, 2.385], [10.589, 8.436, 5.44], [0.868, 0.112, 5.325], [5.742, 2.441, 5.501], [7.903, 11.168, 8.461], [5.335, 3.98, 9.483], [10.169, 9.705, 3.257], [4.944, 0.01, 6.081], [7.999, 9.873, 6.152], [10.451, 3.852, 2.508], [5.804, 4.798, 4.434], [10.288, 7.027, 3.066], [4.964, 8.454, 8.125], [7.055, 10.655, 10.805], [6.06, 10.003, 1.752], [6.339, 6.316, 8.744], [2.86, 3.974, 8.406], [10.004, 0.064, 6.868], [3.142, 1.985, 5.64], [3.499, 9.306, 6.085], [5.99, 7.157, 1.632], [7.591, 4.238, 6.319], [1.977, 6.991, 1.636], [4.125, 6.089, 0.182], [10.584, 5.432, 0.004], [1.115, 2.661, 4.1], [1.779, 5.03, 11.421], [2.261, 1.257, 11.175], [6.699, 5.421, 11.158], [2.259, 7.58, 10.609], [10.345, 1.833, 4.884], [0.043, 0.469, 2.837], [1.351, 4.912, 3.032], [9.492, 2.75, 7.353], [4.988, 8.959, 11.4], [1.964, 7.015, 4.464], [3.36, 6.812, 6.755], [2.57, 4.611, 5.427], [2.33, 8.736, 8.293], [3.66, 10.693, 3.936], [5.822, 9.303, 4.816], [4.569, 2.014, 7.827], [0.217, 2.917, 11.287], [9.443, 9.957, 10.294], [5.028, 4.444, 6.956], [11.211, 10.105, 0.882], [0.832, 6.177, 6.701], [1.147, 2.034, 8.97], [2.704, 10.248, 10.413], [9.843, 5.267, 7.273], [6.906, 7.613, 6.568], [10.98, 4.699, 4.956]], "Si": [[6.085, 4.0, 5.806], [8.681, 4.162, 7.519], [0.242, 1.144, 4.301], [4.751, 4.589, 3.223], [7.985, 10.067, 9.646], [9.55, 1.577, 6.257], [1.292, 3.542, 8.424], [6.612, 4.988, 9.599], [0.067, 4.096, 3.582], [9.849, 8.232, 4.002], [4.609, 1.566, 6.26], [7.224, 8.686, 5.385], [4.413, 3.6, 8.211], [4.514, 10.189, 5.206], [2.202, 6.168, 5.843], [1.937, 8.949, 9.84], [11.421, 10.33, 2.461], [5.74, 10.424, 0.172], [6.441, 7.776, 8.12], [2.9, 9.953, 2.716], [11.245, 4.972, 6.52], [2.674, 3.178, 4.675], [10.934, 10.317, 10.777], [2.239, 6.271, 3.049], [3.123, 11.412, 11.444], [0.287, 4.527, 10.95], [2.533, 6.419, 0.202], [5.588, 5.789, 0.806], [5.228, 8.578, 1.531], [3.554, 8.313, 7.346], [8.358, 11.177, 6.933], [0.827, 1.64, 10.515]], "Zn": [[11.346, 10.07, 5.7], [10.212, 5.7, 1.789]]}}, "run_times": ["melt and quench on the learned potential PET-MAD-S 1.6 (with VASP's single points, to correct its pressure), 6 runs (100 to 101 atoms): 3,277 to 8,249 s each on 4 vCPUs (AMD EPYC, Intel Xeon).", "r²SCAN+rVV10 relaxation in VASP, 6 runs (100 to 101 atoms): 782 to 1,248 s each on 16 vCPUs (AMD EPYC, Intel Xeon).", "r²SCAN response to a field in VASP, 4 runs (100 to 101 atoms): 673 to 1,471 s each on 16 vCPUs (AMD EPYC, Intel Xeon).", "r²SCAN response to a field in VASP (again, by damped steps, as the Born charges had missed their sum rule), 2 runs (100 to 101 atoms): 1,385 to 2,430 s each on 16 vCPUs (AMD EPYC).", "r²SCAN+rVV10 force constants in VASP, 4 runs (100 to 101 atoms): 1,100 to 1,558 s each on 16 vCPUs (AMD EPYC).", "r²SCAN+rVV10 elastic constants in VASP, 6 runs (100 to 101 atoms): 1,368 to 2,342 s each on 16 vCPUs (AMD EPYC, Intel Xeon).", "HSE06 levels in VASP, 4 runs (100 to 101 atoms): 155 to 209 s each on 16 vCPUs (AMD EPYC, Intel Xeon).", "r²SCAN optical spectrum in VASP, 4 runs (100 to 101 atoms): 340 to 589 s each on 16 vCPUs (AMD EPYC, Intel Xeon)."]}